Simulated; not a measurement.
{"formula": "Rb6SnBr8", "space_group": "R-3", "property": "band gap", "method": {"name": "HSE06, without phonons or spin–orbit coupling, but for the values that name the coupling", "program": "dft"}, "notes": ["The change that spin–orbit coupling makes to the gap is from HSE06 made self-consistent with it.", "Coordinates of k are in the reciprocal axes of the conventional cell."], "values": {"band_gap_eV": 4.28, "gap_type": "indirect", "valence_top_at": "zone-boundary point k = (0, 0, 1.5)", "conduction_bottom_at": "zone-boundary point k = (0.5, 0, 0.5)", "least_direct_gap_eV": 4.35, "least_direct_gap_at": "zone-boundary point k = (0.5, 0, 0.5)", "band_gap_with_spin_orbit_eV": 4.13, "least_direct_gap_with_spin_orbit_eV": 4.21}, "structure": {"cell": {"a": 9.936, "c": 19.944}, "sites": [["Rb", "18f", 0.0158, 0.4034, 0.9206], ["Sn", "3a", 0, 0, 0], ["Br", "6c", 0, 0, 0.3422], ["Br", "18f", 0.0084, 0.2518, 0.0853]], "relaxed_in": "r²SCAN+rVV10", "starting_structure": "a calculated one from the Alexandria database"}, "ground_state": {"method": "r²SCAN+rVV10", "program": "dft", "energy_above_hull_meV_per_atom": 27, "band_gap_eV": 3.76, "band_gap_with_spin_orbit_eV": 3.63, "magnetic_order": "none"}, "notes_on_the_results": {"on_the_method": {"known_error": "In our tests on ten ionic halides to which it gave 4 to 6 eV, HSE06 was 1.1 to 2.6 eV narrower than the measured band gap."}}, "run_times": {"this_property": ["HSE06 single point with band energies, 2 runs (15 atoms): 8 s (9 k-points, bands at 2 k-points) and 33 s (16 k-points, bands at 4 k-points) on 16 vCPUs.", "HSE06+SOC single point with band energies (15 atoms, 9 k-points, bands at 2 k-points): 2.6 min on 32 vCPUs (Intel Xeon).", "Together these used 93 vCPU-minutes."]}}